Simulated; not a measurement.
{"formula": "HgIn4P4S", "space_group": "R3m", "property": "phonon spectrum", "method": {"name": "harmonic phonons by finite displacements in r²SCAN+rVV10", "program": "The DFT code for the forces and phonopy 4.13 for the dynamical matrices, with our own scripts for the force constants, their interpolation and the sums", "known_error": "In our tests of r²SCAN on insulators without moments, the highest optical frequency at Γ, without any longitudinal shift, was typically 1.3% from the measured one (91 crystals) and the entropy at 298 K 1.2% (62), with nine in ten within about 6 and 4%, but one soft polar mode was 30% too low. Those tests had phonopy's usual interpolation, and not this one, which hasn't been tested against measurement. It's least sure for the softest sound waves, which it can make too stiff or too soft, and so for the displacements, above all in layers, chains or molecules."}, "notes": ["The force constants are from frozen waves at 4 distinct wavevectors, on a superlattice that is at least 8 Å across. One 10.5 Å across wasn't run, since it might have passed our limits on one calculation's memory, time or number of runs.", "The LO–TO splitting is from Born charges and ε∞ found by perturbation theory with r²SCAN.", "The optical frequencies at Γ are without the shift of the longitudinal modes.", "On a superlattice under 10 Å across the displacements may be off by 5% or more, since it has few of the long waves on which they rest.", "The sums over the modes are given whether or not the crystal survives to each temperature, and leave out anharmonicity and thermal expansion.", "An instability between the calculated wavevectors could be missed, as could a weak one to a uniform strain.", "The Debye temperature is that of a Debye spectrum with the same mean frequency, and can lie far from the usual one, which rests on the sound waves.", "Wavevectors q are in the reciprocal axes of the conventional cell.", "The values leave out spin–orbit coupling.", "The remaining notes are on the crystal's structure and ground state.", "Without spin–orbit coupling, a narrow gap in r²SCAN+rVV10 of a compound of Sb, Te, Hg or Tl can be too wide as well as too narrow."], "values": {"has_imaginary_modes": false, "highest_frequency_cm-1": 343, "optical_frequencies_at_gamma_cm-1": [22, 22, 36, 36, 44, 44, 52, 52, 82, 96, 136, 156, 167, 167, 288, 304, 304, 307, 307, 310, 310, 312, 312, 328, 333, 334, 341], "highest_longitudinal_frequency_at_gamma_cm-1": 342, "frequencies_at_zone_boundary_cm-1": {"q = (0, 0, 3/2)": [17, 17, 20, 20, 30, 30, 44, 46, 46, 50, 51, 51, 112, 132, 156, 167, 167, 304, 304, 307, 307, 310, 310, 312, 312, 325, 331, 334, 338, 342], "q = (1/2, 0, 1/2)": [22, 42, 47, 53, 61, 64, 67, 70, 76, 82, 108, 152, 161, 165, 173, 197, 244, 301, 308, 311, 312, 316, 317, 319, 321, 323, 334, 337, 339, 343], "q = (0, 1/2, 1)": [22, 45, 48, 56, 57, 65, 66, 67, 76, 82, 108, 155, 160, 161, 175, 197, 244, 302, 308, 310, 312, 315, 317, 320, 320, 323, 333, 338, 340, 342]}, "dispersion_cm-1": {"(ζ, 0, 0)": {"ζ = 0": [0, 0, 0, 22, 23, 36, 36, 44, 44, 52, 52, 81, 96, 136, 156, 167, 180, 288, 304, 307, 307, 309, 310, 311, 312, 328, 333, 334, 341, 341], "ζ = 3/4*": [21, 37, 43, 44, 50, 56, 59, 63, 73, 91, 97, 112, 128, 140, 155, 184, 218, 295, 306, 308, 312, 312, 315, 315, 317, 321, 332, 336, 338, 342], "ζ = 3/2": [22, 45, 48, 56, 57, 65, 66, 67, 76, 82, 108, 155, 160, 161, 175, 197, 244, 302, 308, 310, 312, 315, 317, 320, 320, 323, 333, 338, 340, 342]}, "(ζ, ζ, 0)": {"ζ = 0": [0, 0, 0, 22, 23, 36, 36, 44, 44, 52, 52, 81, 96, 136, 156, 167, 180, 288, 304, 307, 307, 309, 310, 311, 312, 328, 333, 334, 341, 341], "ζ = 1/3*": [34, 40, 49, 66, 66, 70, 98, 104, 106, 107, 114, 146, 154, 155, 156, 224, 227, 304, 307, 308, 309, 316, 321, 322, 323, 324, 335, 335, 336, 339], "ζ = 1/2": [22, 45, 48, 56, 57, 65, 66, 67, 76, 82, 108, 155, 160, 161, 175, 197, 244, 302, 308, 310, 312, 315, 317, 320, 320, 323, 333, 338, 340, 342]}, "(0, 0, ζ)": {"ζ = 0": [0, 0, 0, 22, 22, 36, 36, 44, 44, 52, 52, 82, 96, 137, 156, 167, 167, 304, 304, 307, 307, 310, 310, 312, 312, 325, 332, 333, 338, 342], "ζ = 3/4*": [10, 10, 21, 21, 24, 33, 33, 45, 45, 51, 51, 68, 105, 135, 156, 167, 167, 304, 304, 307, 307, 310, 310, 312, 312, 325, 331, 334, 338, 342], "ζ = 3/2": [17, 17, 20, 20, 30, 30, 44, 46, 46, 50, 51, 51, 112, 132, 156, 167, 167, 304, 304, 307, 307, 310, 310, 312, 312, 325, 331, 334, 338, 342]}}, "density_of_states": {"bin_width_cm-1": 20, "percent_of_modes": [0, 6, 11, 11, 6, 4, 2, 8, 3, 2, 2, 2, 0, 0, 2, 23, 16, 3]}, "mean_frequency_cm-1": 195, "mean_frequency_by_element_cm-1": {"Hg": 57, "In": 123, "P": 293, "S": 231}, "debye_temperature_of_the_mean_frequency_K": 374, "widest_gap_cm-1": 44, "branch_groups": [{"branches": 17, "range_cm-1": [0, 244], "kinetic_energy_percent": {"In": 62, "Hg": 17, "S": 12}}, {"branches": 13, "range_cm-1": [288, 343], "kinetic_energy_percent": {"P": 81, "In": 11}}], "zero_point_energy_meV_per_atom": 36.3, "vibrational_free_energy_meV_per_atom": {"50 K": 35, "100 K": 30, "200 K": 9, "298 K": -21, "600 K": -157, "1000 K": -396}, "vibrational_entropy_J_per_K_mol_atoms": {"50 K": 6.1, "100 K": 13.6, "200 K": 25.7, "298 K": 34.3, "600 K": 50.9, "1000 K": 63.4}, "isochoric_heat_capacity_J_per_K_mol_atoms": {"50 K": 8.1, "100 K": 14.0, "200 K": 20.5, "298 K": 22.7, "600 K": 24.3, "1000 K": 24.7}, "isochoric_specific_heat_at_298_K_J_per_g_K": 0.278, "mean_on_site_force_constant_N_per_m": {"Hg": 68, "In": 149, "P": 168, "S": 109}, "rms_displacement_along_one_axis_at_298_K_Å": {"Hg": 0.171, "In": 0.108, "P": 0.103, "S": 0.122}, "rms_displacement_along_one_axis_at_0_K_Å": {"Hg": 0.047, "In": 0.041, "P": 0.05, "S": 0.054}, "rms_displacement_by_axis_at_298_K_Å": {"Hg": {"c": 0.126, "perpendicular to c": 0.19}, "In": {"c": 0.111, "perpendicular to c": 0.107}, "P": {"c": 0.104, "perpendicular to c": 0.102}, "S": {"c": 0.109, "perpendicular to c": 0.128}}}, "structure": {"cell": {"a": 4.158, "c": 51.099}, "sites": [["Hg", "3a", 0, 0, 0], ["In", "3a", 0, 0, 0.1974], ["In", "3a", 0, 0, 0.3976], ["In", "3a", 0, 0, 0.5969], ["In", "3a", 0, 0, 0.7975], ["P", "3a", 0, 0, 0.0481], ["P", "3a", 0, 0, 0.2474], ["P", "3a", 0, 0, 0.4477], ["P", "3a", 0, 0, 0.8475], ["S", "3a", 0, 0, 0.6455]], "relaxed_in": "r²SCAN+rVV10", "starting_structure": "a calculated one, made by putting other elements into a structure from the Materials Project or the Crystallography Open Database and relaxing it with the learned potential PET-OMat"}, "ground_state": {"method": "r²SCAN+rVV10", "program": "dft", "energy_above_hull_meV_per_atom": 26, "magnetic_order": "none"}, "notes_on_the_results": {"notes": ["For the interpolation, each force constant, apart from the dipoles' part, which is summed by Ewald's method, is shared among its pair's periodic images, with weights that fall as the seventh power of their distance, and the shares are then adjusted to meet Born and Huang's conditions of rotational invariance and zero stress. That leaves the modes at the superlattice's own wavevectors as they were calculated.", "The zone's boundary is listed only where a wave doubles the cell. The softest mode there has 83% of its kinetic energy on Hg, and moves the atoms mostly perpendicular to c. Hg moves furthest.", "The dispersion's lines are in the reciprocal axes of the conventional cell, and run from Γ up to the wave that doubles the primitive cell. A point with * is interpolated, which is least sure for the lowest branches, and can make a real mode imaginary, or an imaginary one real. At ζ = 0 the longitudinal modes have their shift for that direction. On a superlattice under 10 Å across, a low mode with * can be off by half or more, as one was in our test of HfVGe."]}, "run_times": {"this_property": ["r²SCAN+rVV10 single point (10 atoms, 200 k-points): 22 s on 4 vCPUs (AMD EPYC).", "r²SCAN+rVV10 single point, 70 runs: from 12 s (10 atoms, 200 k-points) to 34 s (20 atoms, 100 k-points) on 16 vCPUs (AMD EPYC), summing to 29 min.", "r²SCAN DFPT permittivity and Born charges with their ground state (10 atoms, 196 k-points, further k-points of its own for the field's response): 1.8 min on 16 vCPUs (AMD EPYC).", "phonopy, phonon spectrum and thermal properties from given force constants (10 atoms): 2 s on 4 vCPUs (AMD EPYC).", "phonopy, phonon spectrum and thermal properties from given force constants (10 atoms): 14 s on 1 vCPU (Intel Xeon).", "phonopy, phonon density of states from given force constants (10 atoms): 5 s on 1 vCPU (Intel Xeon).", "phonopy, phonon dispersion from given force constants (10 atoms): 1 s on 1 vCPU (Intel Xeon).", "Together these used 8.1 vCPU-hours."]}}